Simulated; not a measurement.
{"formula": "CsAuCl3", "space_group": "I4/mmm", "property": "relaxed structure and ground state", "method": {"name": "B3LYP", "program": "dft", "in_general": "The crystal is relaxed with density functional theory in a plane-wave PAW code, using B3LYP, a hybrid functional that was fitted to molecules, with a fifth of exact exchange, with spin. DFT starts from a learned potential's guess (PET-MAD or PET-OMat) where that lies near the starting structure, and from the starting structure too where the guess goes far. A few collinear magnetic orders are tried wherever a moment survives, and the relaxation keeps the starting symmetry unless such an order lowers it. All this is at 0 K, for perfectly ordered crystals, without zero-point energy, spin–orbit coupling, a Hubbard U or long-range dispersion forces. Here r²SCAN relaxes each crystal first and searches its magnetic orders. B3LYP then relaxes it again on a coarser k-mesh, and its energy is corrected to the usual mesh by the change that r²SCAN shows between the two. In HSE06, where we tested it, that leaves an error of about 2 meV per atom in an insulator, and up to 20 in a metal. Where both functionals give a crystal no moments and a gap of over 0.15 eV, and r²SCAN shows that the coarser mesh displaces its structure, that is corrected in the same way."}, "values": {"volume_Å3_per_atom": 35.4, "density_g_per_cm3": 4.09, "formation_energy_eV_per_atom": -1.188, "band_gap_eV": 2.25, "least_direct_gap_eV": 2.25, "magnetic_order": "none"}, "structure": {"cell": {"a": 7.851, "c": 11.489}, "sites": [["Cs", "4d", 0, 0.5, 0.25], ["Au", "2a", 0, 0, 0], ["Au", "2b", 0, 0, 0.5], ["Cl", "4e", 0, 0, 0.2019], ["Cl", "8h", 0.2895, 0.2895, 0]], "relaxed_in": "B3LYP", "starting_structure": "a measured one from the Crystallography Open Database", "before_relaxation": {"space_group": "I4/mmm", "cell": {"a": 7.49, "c": 10.87}, "sites": [["Cs", "4d", 0, 0.5, 0.25], ["Au", "2a", 0, 0, 0], ["Au", "2b", 0, 0, 0.5], ["Cl", "4e", 0, 0, 0.212], ["Cl", "8h", 0.272, 0.272, 0]]}}, "measured": ["Measured at an unlisted temperature: a = 7.490 Å and c = 10.870 Å (Elliott and Pauling, Journal of the American Chemical Society, 1938; COD 1010201). Cells that old were often given in kX units, and so may be 0.2% too short. The relaxed volume is 16.1% larger. In the measured cell, the relaxed fractional coordinates put every atom within 0.19 Å of its measured place."], "notes_on_the_results": {"notes": ["Relaxed CsAuCl₃: space group I4/mmm, 10 atoms in the primitive cell, 35.40 Å³ per atom, 4.09 g/cm³", "Neighbours: Cs has 12 Cl (4 at 3.96 and 8 at 4.02 Å) [distorted CsCl₁₂ cuboctahedron]. Au1 has 6 Cl (2 at 2.32 and 4 at 3.21 Å, the nearest two 180° apart). Au2 has 4 Cl at 2.34 Å [AuCl₄ square]. Cl1 has 1 Au at 2.32 Å and 4 Cs at 3.96 Å. Cl2 has 2 Au at 2.34 and 3.21 Å (180° apart) and 4 Cs at 4.02 Å.", "Formation energy: −1.188 eV per atom, from bcc Cs (space group Im-3m), fcc Au (space group Fm-3m) and Cl₂ molecules.", "Magnetism: no moments.", "r²SCAN had relaxed the crystal to 30.56 Å³ per atom.", "Band gap (B3LYP): 2.25 eV, direct, at a point near k = (0.47, 0, 0). The conduction bands are as low at the zone-boundary point k = (0.5, 0, 0.5), to within 0.01 eV. On this structure r²SCAN's gap is 1.28 eV, and direct. Here k is in the reciprocal axes of the conventional cell."]}, "run_times": {"this_calculation": ["r²SCAN single point, 4 runs (10 atoms): from 10 s (3×3×3 k-mesh, spin-polarised) to 12 s (128 k-points) on 4 vCPUs (Intel Xeon), summing to 42 s.", "r²SCAN relaxation (10 atoms, 3×3×3 k-mesh, 5 steps): 15 s on 4 vCPUs (Intel Xeon).", "B3LYP relaxation (10 atoms, 3×3×3 k-mesh, 6 steps): 40 s on 16 vCPUs (AMD EPYC).", "r²SCAN single point with band energies, 4 runs (10 atoms, 3×3×3 k-mesh): from 11 s (bands at 30 k-points) to 22 s (bands at 28 k-points) on 4 vCPUs, summing to 62 s.", "B3LYP single point with band energies (10 atoms, 75 k-points, bands at 3 k-points): 31 s on 16 vCPUs (AMD EPYC).", "Together these used 27 vCPU-minutes."]}}